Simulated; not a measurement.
{"formula": "CdGeP2", "space_group": "I-42d", "property": "the electronic and static permittivities, Born charges and optical vibrations at Γ", "method": {"name": "the dielectric response, starting from the crystal as relaxed in r²SCAN+D4", "program": "our DFT code", "run_in": "r²SCAN+D4", "as_run": ["Our DFT code calculated the response to a field by perturbation theory in r²SCAN, and the vibrations at Γ from displacements in r²SCAN+D4, for the relaxed crystal."], "by_quantity": ["birefringence: r²SCAN, of the electrons alone, at long wavelengths; in size", "electronic permittivity: r²SCAN", "refractive index: r²SCAN, of the electrons alone, at long wavelengths"], "in_general": "Perturbation theory gives the electronic permittivity and, except in most magnets, the Born charges. Where it can't take the ground state's functional, another stands in. Harmonic vibrations give the ions' part. Against measurements, r²SCAN's electronic permittivity was typically 5% off (HSE06's 2%), at worst 31% high or 66% low, and the top frequency 3%. Across 120 crystals, r²SCAN's static permittivity was typically 4% off below 20, and 21% above. Our DFT code gives the electrons' response and force constants. A repeat uses VASP. Our own scripts take slopes where runs give only forces or Berry phases, impose symmetry and sum rules, find the modes, and apply Gonze and Lee's formulas.", "caveats": ["In our tests r²SCAN's ε∞ was 7% above measurement in GaAs, but 29% in Cu₂O, whose band edge has d states."]}, "notes": ["Our DFT code calculated the response to a field by perturbation theory in r²SCAN, and the vibrations at Γ from displacements in r²SCAN+D4, for the relaxed crystal."], "caution": "Some of these results are doubtful; see the notes after them.", "structure": {"cell": {"a": 5.739, "c": 10.79}, "sites": [["Cd", "4a", 0, 0, 0], ["Ge", "4b", 0, 0, 0.5], ["P", "8d", 0.2833, 0.25, 0.125]], "relaxed_in": "r²SCAN+D4", "starting_structure": "a measured one from the Crystallography Open Database"}, "values": {"electronic_permittivity": "10.75 (in r²SCAN)", "static_permittivity": 13.0, "refractive_index": "3.279 (in r²SCAN)", "birefringence": "0.021 (in r²SCAN)", "lowest_optical_vibration_at_Γ_in_cm⁻¹": 64, "highest_vibration_at_Γ_without_the_longitudinal_shift_in_cm⁻¹": 389, "highest_vibration_at_Γ_with_the_longitudinal_shift_in_cm⁻¹": 399}, "notes_on_the_results": {"notes": ["Electronic permittivity ε∞, with the ions held: 10.70 in the plane of a and b and 10.84 along c, with a mean of 10.75. Well below the gap and above the vibrations, the mean gives a refractive index of 3.279, and the birefringence is 0.021, with the higher index for a field along c. In r²SCAN, whose gaps are usually too narrow, the least direct gap is only 1.32 eV, so the index and the figures that follow from it may be too large. In our tests r²SCAN's ε∞ was 7% above measurement in GaAs, but 29% in Cu₂O, whose band edge has d states.", "Born charges in e, as means over directions: Cd +1.97 (principal values +1.69, +2.12 and +2.12), Ge +2.27, P −2.12 (principal values −2.33, −2.09 and −1.95).", "Static permittivity, with the ions free and the cell held: 13.1 in the plane of a and b and 13.0 along c, with a mean of 13.0. Of the 2.29 that the ions add to the mean, 0.66 comes from the vibration at 350 cm⁻¹ (kinetic energy 69% P and 29% Ge), 0.54 from that at 290 cm⁻¹ (82% P) and 0.31 from that at 287 cm⁻¹ (86% P and 14% Cd). The lowest vibration that adds 0.1 or more is at 121 cm⁻¹ (53% Ge, 31% Cd and 16% P), and adds 0.15. The polar vibrations' mean frequency, weighted by what each adds and taken over inverse squares, is 258 cm⁻¹. That leaves out those under 121 cm⁻¹, which together add only 0.04.", "Optical vibrations at Γ, without the longitudinal shift, in cm⁻¹: 64* (×2), 85, 89*, 121* (×2), 181* (×2), 224, 287* (×2), 290*, 300, 317, 350* (×2), 354, 369, 376* (×2), 389*. Those marked * are infrared-active. The lowest one's kinetic energy is 79% Cd and 15% P, and the highest one's 81% P and 19% Ge. With the field that a long polar wave brings, the highest frequency in any direction is 399 cm⁻¹."], "on_the_method": {"caveats": ["In r²SCAN, whose gaps are usually too narrow, the least direct gap is only 1.32 eV, so the index and the figures that follow from it may be too large."]}}, "run_times": {"this_calculation": ["Our DFT code, r²SCAN+D4 finite-difference Γ-point phonons with their ground state (8 atoms, 147 k-points): 28 s on 16 vCPUs (AMD EPYC).", "Our DFT code, r²SCAN DFPT permittivity and Born charges with their ground state, 2 runs (8 atoms): 96 s (147 k-points, 256-point k-mesh for the field's response in a reduced basis) and 5.0 min (600 k-points, 1,152-point non-uniform k-mesh for the field's response in a reduced basis) on 16 vCPUs (AMD EPYC).", "Together these used 1.9 vCPU-hours."]}}